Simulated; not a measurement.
{"formula": "Ca2BiPtO6", "space_group": "P2_1/c", "property": "surface energy and work function", "of": {"face": "(1 1 1)", "termination": "O, with 3 O at 0.33 Å, O at 0.63 Å and Ca at 1.07 Å beneath it as cut"}, "method": {"name": "r²SCAN on a slab", "program": "dft", "known_error": "In our r²SCAN tests on four faces of Fe and Ni, work functions were 0.25 to 1.0 eV too low, and Fe's mean surface energy matched measurement; other magnets' are untested."}, "notes": ["The slab was started in the crystal's magnetic order, and no other was tried at the face.", "The surface stress is rough: in our test on one face of a metal, it went from 0.8 to 1.9 N/m with the mesh and the thickness.", "The cut breaks 13.2 Ca–O (2.35 to 2.94 Å), 4.4 Bi–O (2.22 to 2.25 Å) and 4.4 Pt–O (2.03 Å) bonds per nm², for the two new faces together.", "The slab is bare and stoichiometric. A learned potential (PET-OMat) chose its cut and starting positions, from which r²SCAN relaxed it. A reconstruction may have been missed, and no other thickness was tried.", "The values leave out spin–orbit coupling.", "The remaining notes are on the crystal's structure and ground state.", "Without a U, r²SCAN can turn an insulating oxide or halide with moments into a metal.", "r²SCAN can give a metal moments that are too large, or that the real one lacks, and can choose the wrong order."], "caution": "Some of these results are doubtful; see the notes after them.", "structure": {"cell": {"a": 5.582, "b": 5.834, "c": 9.668, "beta": 124.1}, "sites": [["Ca", "4e", 0.2736, 0.0641, 0.7519], ["Bi", "2a", 0, 0, 0], ["Pt", "2d", 0.5, 0, 0.5], ["O", "4e", 0.1436, 0.0527, 0.2665], ["O", "4e", 0.2713, 0.6882, 0.0634], ["O", "4e", 0.3876, 0.2106, 0.0657]], "relaxed_in": "r²SCAN", "starting_structure": "a calculated one from the Alexandria database", "slab": {"atoms": 80, "thickness_A": 11.4, "surface_cell": {"a": 8.07, "b": 11.29, "gamma": 92.4}}}, "values": {"surface_energy_J_per_m2": 0.97, "work_function_eV": 5.28, "tensile_surface_stress_averaged_over_directions_N_per_m": 1.2, "outer_atoms_move_out_from_slab_middle_A": {"O": -0.44}}, "ground_state": {"method": "r²SCAN", "program": "dft", "energy_above_hull_meV_per_atom": 61, "magnetic_order": "ferromagnetic", "kind_of_order_is_decided_in_this_method": false}, "notes_on_the_results": {"notes": ["Relaxing moves O atoms by up to 1.1 Å, so the values are of a face that has rearranged, and may no longer end as it was cut.", "The slab has a gap of 0.18 eV, at whose middle the Fermi level is taken.", "Another cut of this face gives 0.9 J/m².", "The remaining notes are on the crystal's structure and ground state.", "Spin–orbit coupling takes the ground state's density of states at the Fermi level from 0.08 to 0.14 per eV per atom."]}, "run_times": {"this_property": ["The learned potential PET-OMat, first guess at the structure, which DFT may not use (20 atoms): 8 s on 4 vCPUs (AMD EPYC).", "The learned potential PET-OMat, screening and relaxations of candidate slabs, 4 runs (at most 96 atoms): from 1.9 min (1 face) to 8.5 min (14 faces) on 16 vCPUs (AMD EPYC), summing to 16 min.", "r²SCAN relaxation in a fixed cell, 5 runs (spin-polarised, cell with vacuum): from 2.8 min (40 atoms, 35 k-points, 9 steps) to 8.2 min (40 atoms, 49 k-points, 7 steps) on 16 vCPUs, summing to 23 min.", "r²SCAN single point, 8 runs: from 29 s (20 atoms, 840 k-points) to 4.8 min (80 atoms, 35 k-points, spin-polarised, cell with vacuum) on 16 vCPUs, summing to 18 min.", "r²SCAN single point with band energies (80 atoms, 35 k-points, bands at 17 k-points, spin-polarised, cell with vacuum): 8.5 min on 16 vCPUs (Intel Xeon).", "Together these used 17 vCPU-hours.", "These runs were for 4 cuts of its faces together."]}}